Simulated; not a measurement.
{"formula": "PbS", "space_group": "Fm-3m", "property": "infrared spectrum", "method": {"name": "r²SCAN+rVV10, from the harmonic vibrations at Γ and the Born charges, with the response to a field in r²SCAN", "program": "dft", "known_error": "In our tests of r²SCAN on 200 measured infrared and Raman lines of 41 crystals, half of the frequencies were within 1.6% and nine in ten within 7%, soft ones worst, but no intensity was compared with a measurement."}, "notes": ["By symmetry, the optical modes are T1u, seen in infrared spectra alone.", "The lines are at their harmonic, transverse frequencies. Stability away from Γ wasn't calculated. Intensities are areas, averaged over directions and for a mole of the formula as it's written. A relative one has the largest as 100. Only the main shares of the kinetic energy are given.", "The remaining notes are on the crystal's structure and ground state.", "The ground state's two gaps alone don't show whether spin–orbit coupling has inverted the bands.", "Without spin–orbit coupling, the gap in r²SCAN+rVV10 of a compound of Pb, Bi or Po can be far wider than the real one, as it is in PbTe and Bi₂Te₃.", "With spin–orbit coupling a gap in r²SCAN+rVV10 is usually too narrow, unless the bands are inverted, so it needn't be nearer the real one than the gap without."], "caution": "Some of these results are doubtful; see the notes after them.", "values": {"infrared_active_lines": 1, "strongest_line_cm-1": 61, "its_intensity_km_per_mol": 2100, "total_intensity_km_per_mol": 2100, "highest_polar_longitudinal_frequency_cm-1": 225, "lines": [{"frequency_cm-1": 61, "symmetry": "T1u", "relative_intensity": 100, "raman_active": false, "kinetic_energy": "S 87%"}]}, "measured": ["The measured highest zone-centre phonon that isn't an LO mode is 65 cm⁻¹, at 300 K (quoted by Zhang et al., Physical Review B, 2009).", "A measured frequency includes anharmonicity, which a harmonic one leaves out, and a mode that the measurement doesn't see can lie higher.", "Measured: zone-centre LO phonon 212 cm⁻¹ (cubic).", "Measured: zone-centre LO phonon 212 cm⁻¹ (single crystal, 298 K, infrared reflectivity oscillator fit)."], "structure": {"cell": {"a": 5.941}, "sites": [["Pb", "4a", 0, 0, 0], ["S", "4b", 0.5, 0.5, 0.5]], "relaxed_in": "r²SCAN+rVV10", "starting_structure": "a calculated one from the Materials Project"}, "ground_state": {"method": "r²SCAN+rVV10", "program": "dft", "energy_above_hull_meV_per_atom": 0, "magnetic_order": "none"}, "notes_on_the_results": {"notes": ["The Born charges, as means over directions and each element's atoms, are 4.47 for Pb and −4.47 for S. A flat surface's strongest phonon polariton, at which the permittivity is −1, lies at 218 cm⁻¹.", "Spin–orbit coupling more than halves the gap in r²SCAN+rVV10, so these values, which leave it out, may be far off.", "The remaining notes are on the crystal's structure and ground state.", "The crystal's relaxation began in space group R3m with 2 atoms in the primitive cell, and ended within 0.03 Å of the higher symmetry of space group Fm-3m."]}, "run_times": {"this_property": ["r²SCAN+rVV10 finite-difference Γ-point phonons with their ground state, 2 runs (2 atoms): 11 s (9×9×9 k-mesh) and 35 s (14×14×14 k-mesh) on 16 vCPUs (Intel Xeon).", "r²SCAN DFPT permittivity and Born charges with their ground state (2 atoms, 9×9×9 k-mesh, further k-points of its own for the field's response): 82 s on 4 vCPUs (AMD EPYC).", "Together these used 18 vCPU-minutes."]}}